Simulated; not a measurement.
{"material": "amorphous Al₁O₁.₀₉N₀.₂₇ on Ge", "family": "amorphous insulators on silicon, germanium and other cubic channels", "design": {"channel": "Ge", "host": "Al", "guest": null, "share": 0.3, "nitrogen": 0.2}, "what": "one periodic stack of amorphous Al₁O₁.₀₉N₀.₂₇ and Ge(001), with two interfaces", "formula": "Al67Ge88N21O85", "method": "A stack is periodic, with two abrupt interfaces on Ge(001), and has no native oxide, interlayer, hydrogen or fixed charge. The insulator has just enough extra anions to take the electrons of the faces' cut bonds. The insulator was melted and quenched between the faces by the learned potential PET-MAD, with every mass set to 25 u, under restraints that keep the channel whole, its back bonds free of anions, the anions apart and the film unpolarised. Then r²SCAN relaxed it for up to about eight steps at one k-point, with the channel's inner planes held, and lined up the two sides by the potentials at their atoms. The insulator's edges are medians over 6 cells of the glass alone, which PET-MAD quenched and r²SCAN relaxed. They are from PBE0 with 1/ε∞ of exact exchange, in one snapshot of PET-MAD's zero-point and 300 K vibrations. The channel's edges are HSE06's at r²SCAN's lattice, with the valence edge raised as spin–orbit coupling raises r²SCAN's. The code is our DFT code, but for the channel's lattice and spin–orbit shift and the glass's ε∞, which are VASP's.", "check_against_measurements": {"summary": "This method failed its check, against internal photoemission from one group on 12 channels and photoemission from seven groups on silicon. Between channels, a change in the insulator's conduction edge over the channel's valence edge was 0.68 eV off (root mean square), where 0.5 was allowed and predicting no change gives 0.70. A change of insulator was 0.69 eV off for electrons, against 0.64, and 0.87 for holes, against 0.92. Without silica, both were about twice as far off as predicting no change. Against internal photoemission, the conduction edges of insulators other than silica lay 0.5 eV too low on silicon, on average, and 0.5 eV too high on germanium. Barriers for holes were 0.7 eV too high on average, and Al₂O₃'s and HfO₂'s on silicon 0.9 to 2.3 eV too high. Nine of the alloy channels weren't compared, SiGe among them. The channel's gap, which the barrier for electrons subtracts, is unchecked, as are the density, the permittivity and the bonds.", "properties": {}}, "caveats": ["The potential feels no long-range field, and it sets where the ions near the interface end up, and so the interface's dipole. Melting eight pairs again in r²SCAN moved their mean barriers by up to 0.7 eV, and the standard errors leave that out.", "A stack has a gap if r²SCAN gives it over 0.3 eV at its one k-point. The others are averaged in, and the mean is unsound if they are the majority.", "By our own rule, a cell is partly crystallised if its cations' strongest Bragg peak is over half a perfect crystal's. Glassy ones have 0.15 to 0.4 of it, and some lie between.", "The hybrid's gaps of these glasses can miss those of real films by about 2 eV either way. Silica's is 9.9 eV against a measured 8.9 (Afanas'ev and Stesmans, 2000)."], "against_photoemission": "This very pair wasn't compared. In the check's Al₂O₃ on Ge, the insulator's conduction edge over the channel's valence edge is 0.58 eV above one group's measured value, and the barrier for holes is 0.48 eV above what follows from that group's gap of the insulator. Nitrogen moves the valence edge, and this design may miss by another amount.", "this_stack": {"electron_barrier_ev": 2.538, "hole_barrier_ev": 2.77, "r2scan_gap_at_one_k_point_ev": 0.742}, "mean_of_all_stacks": {"electron_barrier_ev": null, "hole_barrier_ev": null, "percent_with_a_gap": 40.0}, "partly_crystallised": false, "strongest_bragg_peak_of_the_cations": 0.178, "mean_atom_of_the_channel_faces": {"bonds_to_insulator_anions": 2.0, "bonds_to_insulator_cations": 0.125, "bonds_along_the_face": 0.0, "share_with_under_four_bonds": 0.0}, "largest_force_left_ev_angstrom": 0.04, "quench_ps": 14.1, "structure_from_learned_potential": {"lattice_angstrom": [[11.361, 0.0, 0.0], [0.0, 11.361, 0.0], [0.0, 0.0, 32.588]], "sites_fractional": [["Ge", 0.0012, 0.9842, 0.4226], ["Ge", 0.3049, 0.2561, 0.4336], ["Ge", 0.9734, 0.4672, 0.4239], ["Ge", 0.2706, 0.7679, 0.4455], ["Ge", 0.474, 0.9991, 0.4451], ["Ge", 0.7533, 0.2756, 0.4238], ["Ge", 0.4896, 0.4717, 0.445], ["Ge", 0.7882, 0.7759, 0.4376], ["Ge", 0.1405, 0.3626, 0.3939], ["Ge", 0.392, 0.1155, 0.3875], ["Ge", 0.1384, 0.8536, 0.3895], ["Ge", 0.381, 0.6209, 0.4016], ["Ge", 0.615, 0.3936, 0.3875], ["Ge", 0.877, 0.1305, 0.3886], ["Ge", 0.6223, 0.8785, 0.4017], ["Ge", 0.875, 0.6307, 0.3888], ["Ge", 0.0072, 0.2519, 0.3477], ["Ge", 0.2508, 0.9978, 0.3483], ["Ge", 0.0016, 0.7475, 0.3461], ["Ge", 0.2533, 0.5043, 0.352], ["Ge", 0.5038, 0.2537, 0.3466], ["Ge", 0.7445, 0.998, 0.351], ["Ge", 0.5021, 0.7499, 0.3542], ["Ge", 0.7503, 0.5069, 0.3465], ["Ge", 0.125, 0.125, 0.305], ["Ge", 0.375, 0.375, 0.305], ["Ge", 0.125, 0.625, 0.305], ["Ge", 0.375, 0.875, 0.305], ["Ge", 0.625, 0.125, 0.305], ["Ge", 0.875, 0.375, 0.305], ["Ge", 0.625, 0.625, 0.305], ["Ge", 0.875, 0.875, 0.305], ["Ge", 0.0, 0.0, 0.2615], ["Ge", 0.25, 0.25, 0.2615], ["Ge", 0.0, 0.5, 0.2615], ["Ge", 0.25, 0.75, 0.2615], ["Ge", 0.5, 0.0, 0.2615], ["Ge", 0.75, 0.25, 0.2615], ["Ge", 0.5, 0.5, 0.2615], ["Ge", 0.75, 0.75, 0.2615], ["Ge", 0.125, 0.375, 0.2179], ["Ge", 0.375, 0.125, 0.2179], ["Ge", 0.125, 0.875, 0.2179], ["Ge", 0.375, 0.625, 0.2179], ["Ge", 0.625, 0.375, 0.2179], ["Ge", 0.875, 0.125, 0.2179], ["Ge", 0.625, 0.875, 0.2179], ["Ge", 0.875, 0.625, 0.2179], ["Ge", 0.0, 0.25, 0.1743], ["Ge", 0.25, 0.0, 0.1743], ["Ge", 0.0, 0.75, 0.1743], ["Ge", 0.25, 0.5, 0.1743], ["Ge", 0.5, 0.25, 0.1743], ["Ge", 0.75, 0.0, 0.1743], ["Ge", 0.5, 0.75, 0.1743], ["Ge", 0.75, 0.5, 0.1743], ["Ge", 0.125, 0.125, 0.1307], ["Ge", 0.375, 0.375, 0.1307], ["Ge", 0.125, 0.625, 0.1307], ["Ge", 0.375, 0.875, 0.1307], ["Ge", 0.625, 0.125, 0.1307], ["Ge", 0.875, 0.375, 0.1307], ["Ge", 0.625, 0.625, 0.1307], ["Ge", 0.875, 0.875, 0.1307], ["Ge", 0.0086, 0.9998, 0.0816], ["Ge", 0.2502, 0.2548, 0.0841], ["Ge", 0.997, 0.511, 0.0857], ["Ge", 0.2458, 0.7612, 0.0854], ["Ge", 0.5004, 0.001, 0.0864], ["Ge", 0.7528, 0.2505, 0.09], ["Ge", 0.4934, 0.5054, 0.0891], ["Ge", 0.754, 0.7565, 0.0863], ["Ge", 0.1301, 0.396, 0.0414], ["Ge", 0.3993, 0.1441, 0.0422], ["Ge", 0.1477, 0.8859, 0.0318], ["Ge", 0.3779, 0.6373, 0.0456], ["Ge", 0.6352, 0.3903, 0.0524], ["Ge", 0.8857, 0.1486, 0.0436], ["Ge", 0.632, 0.8832, 0.0429], ["Ge", 0.8879, 0.6522, 0.039], ["Ge", 0.9525, 0.3298, 0.0033], ["Ge", 0.2876, 0.0425, 0.99], ["Ge", 0.0443, 0.7345, 0.9853], ["Ge", 0.2462, 0.5389, 0.9968], ["Ge", 0.5416, 0.2702, 0.0012], ["Ge", 0.7384, 0.0406, 0.0051], ["Ge", 0.5304, 0.727, 0.0019], ["Ge", 0.7439, 0.5188, 0.0074], ["O", 0.8412, 0.9391, 0.616], ["O", 0.7962, 0.9739, 0.9624], ["N", 0.4158, 0.3374, 0.4644], ["O", 0.2057, 0.5793, 0.7871], ["Al", 0.2705, 0.5399, 0.6369], ["O", 0.784, 0.6963, 0.4822], ["O", 0.785, 0.4221, 0.6099], ["O", 0.7913, 0.2732, 0.9085], ["Al", 0.8323, 0.7899, 0.6425], ["Al", 0.5717, 0.2371, 0.671], ["Al", 0.784, 0.248, 0.5132], ["O", 0.7128, 0.8252, 0.6779], ["Al", 0.4685, 0.7522, 0.9059], ["O", 0.574, 0.715, 0.7439], ["Al", 0.0625, 0.308, 0.5544], ["O", 0.3612, 0.713, 0.5621], ["N", 0.9032, 0.9706, 0.7993], ["Al", 0.4356, 0.3214, 0.756], ["O", 0.3, 0.2497, 0.6292], ["Al", 0.0741, 0.7564, 0.7016], ["Al", 0.1841, 0.7874, 0.8676], ["O", 0.2767, 0.291, 0.743], ["Al", 0.8945, 0.3059, 0.636], ["Al", 0.5355, 0.6109, 0.7851], ["N", 0.6704, 0.5786, 0.8223], ["Al", 0.8616, 0.7001, 0.5306], ["Al", 0.7501, 0.9629, 0.7755], ["N", 0.6609, 0.0883, 0.6684], ["O", 0.6045, 0.0815, 0.9044], ["Al", 0.1346, 0.556, 0.5098], ["N", 0.0079, 0.6032, 0.5408], ["Al", 0.154, 0.191, 0.6284], ["Al", 0.7677, 0.1805, 0.7036], ["O", 0.353, 0.0508, 0.9403], ["Al", 0.2155, 0.5919, 0.911], ["Al", 0.7615, 0.5788, 0.6021], ["Al", 0.054, 0.5789, 0.7643], ["Al", 0.9197, 0.9495, 0.9334], ["O", 0.7498, 0.3828, 0.7761], ["Al", 0.8888, 0.2396, 0.8677], ["O", 0.8106, 0.2087, 0.8239], ["O", 0.3426, 0.5123, 0.9528], ["Al", 0.0247, 0.1233, 0.7074], ["O", 0.5205, 0.5907, 0.9016], ["Al", 0.6858, 0.9624, 0.8797], ["Al", 0.9206, 0.4828, 0.5177], ["O", 0.4689, 0.884, 0.6911], ["O", 0.5246, 0.4648, 0.7519], ["Al", 0.4063, 0.3208, 0.5971], ["N", 0.9015, 0.1648, 0.672], ["O", 0.1227, 0.5748, 0.6244], ["O", 0.1689, 0.183, 0.555], ["O", 0.2081, 0.704, 0.4958], ["O", 0.7921, 0.6289, 0.6541], ["O", 0.6524, 0.1607, 0.9806], ["N", 0.8397, 0.4232, 0.9777], ["O", 0.8708, 0.5457, 0.8981], ["Al", 0.9307, 0.1271, 0.7972], ["O", 0.1491, 0.1948, 0.683], ["Al", 0.2688, 0.2763, 0.5218], ["Al", 0.2865, 0.2851, 0.6877], ["Al", 0.5275, 0.2466, 0.5022], ["O", 0.9832, 0.8146, 0.9448], ["Al", 0.5, 0.4949, 0.9456], ["Al", 0.9275, 0.9935, 0.5048], ["N", 0.3808, 0.6556, 0.647], ["O", 0.5588, 0.5309, 0.4882], ["O", 0.8535, 0.7526, 0.8468], ["Al", 0.1341, 0.3396, 0.8683], ["O", 0.0188, 0.9741, 0.7187], ["O", 0.3483, 0.7599, 0.7408], ["Al", 0.7191, 0.7277, 0.7241], ["O", 0.9191, 0.3314, 0.5303], ["O", 0.6579, 0.9911, 0.8238], ["Al", 0.1055, 0.1911, 0.9446], ["Al", 0.2843, 0.4757, 0.8212], ["O", 0.8584, 0.3776, 0.4467], ["O", 0.2309, 0.4652, 0.8768], ["O", 0.5624, 0.3593, 0.866], ["Al", 0.2273, 0.0146, 0.4841], ["O", 0.6181, 0.9504, 0.7441], ["N", 0.1705, 0.4026, 0.5257], ["O", 0.0947, 0.6584, 0.8741], ["O", 0.6004, 0.5766, 0.5805], ["O", 0.3044, 0.7174, 0.8977], ["O", 0.5387, 0.7576, 0.8187], ["O", 0.4953, 0.0953, 0.4869], ["O", 0.7799, 0.1249, 0.7549], ["Al", 0.4436, 0.622, 0.5958], ["Al", 0.5233, 0.0623, 0.8052], ["N", 0.0875, 0.9133, 0.8649], ["Al", 0.4782, 0.269, 0.8353], ["Al", 0.9448, 0.6222, 0.8602], ["Al", 0.0938, 0.0661, 0.8783], ["O", 0.7922, 0.2035, 0.6022], ["Al", 0.137, 0.306, 0.7665], ["O", 0.021, 0.0689, 0.9284], ["Al", 0.4864, 0.8505, 0.7465], ["Al", 0.8911, 0.411, 0.9227], ["O", 0.9866, 0.8126, 0.6591], ["N", 0.7678, 0.5718, 0.7337], ["O", 0.252, 0.1709, 0.4788], ["Al", 0.9369, 0.8808, 0.5761], ["Al", 0.2378, 0.79, 0.5474], ["N", 0.5481, 0.2123, 0.7858], ["Al", 0.7953, 0.5276, 0.7899], ["O", 0.6755, 0.2463, 0.4694], ["O", 0.4089, 0.2657, 0.5452], ["Al", 0.9326, 0.8933, 0.8473], ["O", 0.4392, 0.1224, 0.8509], ["O", 0.0303, 0.1885, 0.7596], ["O", 0.0358, 0.2831, 0.6079], ["O", 0.2355, 0.9501, 0.5336], ["O", 0.2751, 0.7945, 0.8224], ["Al", 0.2307, 0.7332, 0.7756], ["O", 0.6404, 0.8126, 0.8882], ["O", 0.8143, 0.8262, 0.7512], ["N", 0.1038, 0.8139, 0.5844], ["N", 0.0806, 0.7653, 0.7595], ["O", 0.8401, 0.1137, 0.5002], ["Al", 0.7063, 0.24, 0.7861], ["N", 0.689, 0.3178, 0.6962], ["O", 0.891, 0.8537, 0.5253], ["O", 0.4344, 0.8978, 0.879], ["O", 0.4426, 0.2687, 0.699], ["O", 0.1729, 0.2038, 0.8949], ["O", 0.0153, 0.5206, 0.4725], ["O", 0.2049, 0.8186, 0.6762], ["Al", 0.6837, 0.3118, 0.5928], ["Al", 0.1393, 0.0298, 0.5661], ["Al", 0.6883, 0.7263, 0.846], ["O", 0.2289, 0.4312, 0.6748], ["O", 0.8414, 0.9653, 0.8851], ["O", 0.0693, 0.0093, 0.4734], ["O", 0.9423, 0.5625, 0.806], ["Al", 0.6492, 0.2279, 0.9269], ["Al", 0.6691, 0.4375, 0.7312], ["Al", 0.4173, 0.8479, 0.8285], ["Al", 0.5508, 0.51, 0.8554], ["O", 0.4309, 0.9484, 0.7876], ["N", 0.864, 0.7166, 0.5899], ["Al", 0.0338, 0.6618, 0.5926], ["O", 0.1484, 0.0321, 0.6205], ["N", 0.3307, 0.9176, 0.4557], ["O", 0.3706, 0.4726, 0.5984], ["O", 0.1833, 0.1592, 0.9875], ["O", 0.4274, 0.5583, 0.8231], ["O", 0.0135, 0.3119, 0.9521], ["Al", 0.8018, 0.0792, 0.6352], ["O", 0.1579, 0.3536, 0.8163], ["N", 0.5427, 0.3371, 0.95], ["Al", 0.9689, 0.8824, 0.7586], ["O", 0.7853, 0.5443, 0.536], ["Al", 0.1193, 0.8798, 0.6365], ["Al", 0.6146, 0.9463, 0.6884], ["O", 0.0714, 0.4256, 0.7427], ["O", 0.5473, 0.2886, 0.6193], ["O", 0.4742, 0.7876, 0.9575], ["O", 0.377, 0.3513, 0.8083], ["Al", 0.8736, 0.5496, 0.691], ["Al", 0.4469, 0.0435, 0.8989], ["Al", 0.082, 0.4681, 0.6891], ["N", 0.6494, 0.3268, 0.5381], ["N", 0.141, 0.6187, 0.9635], ["Al", 0.3566, 0.7708, 0.6834], ["O", 0.9825, 0.3588, 0.8783], ["O", 0.9421, 0.4188, 0.6703], ["N", 0.0193, 0.608, 0.7062], ["O", 0.8854, 0.9029, 0.448], ["Al", 0.636, 0.4942, 0.5324], ["O", 0.0037, 0.1499, 0.846], ["O", 0.992, 0.0206, 0.5551], ["O", 0.6013, 0.582, 0.9813]]}, "structure_after_r2scan": {"lattice_angstrom": [[11.361, 0.0, 0.0], [0.0, 11.361, 0.0], [0.0, 0.0, 32.588]], "sites_fractional": [["Ge", 0.9916, 0.9757, 0.4252], ["Ge", 0.2926, 0.2455, 0.4349], ["Ge", 0.9773, 0.4716, 0.4205], ["Ge", 0.2601, 0.7563, 0.4478], ["Ge", 0.4625, 0.9878, 0.4465], ["Ge", 0.7588, 0.2815, 0.426], ["Ge", 0.4788, 0.4589, 0.4451], ["Ge", 0.7841, 0.7589, 0.4366], ["Ge", 0.1368, 0.3564, 0.3923], ["Ge", 0.3864, 0.1092, 0.389], ["Ge", 0.1327, 0.8511, 0.3913], ["Ge", 0.3743, 0.6138, 0.4029], ["Ge", 0.6138, 0.388, 0.3888], ["Ge", 0.8754, 0.1286, 0.3914], ["Ge", 0.6168, 0.8702, 0.4043], ["Ge", 0.8741, 0.6292, 0.3854], ["Ge", 0.0028, 0.2459, 0.3473], ["Ge", 0.2474, 0.9942, 0.3484], ["Ge", 0.0017, 0.7487, 0.3448], ["Ge", 0.2505, 0.5012, 0.3514], ["Ge", 0.5002, 0.2491, 0.3472], ["Ge", 0.7413, 0.9954, 0.3525], ["Ge", 0.498, 0.746, 0.3545], ["Ge", 0.7457, 0.5021, 0.3458], ["Ge", 0.125, 0.125, 0.305], ["Ge", 0.375, 0.375, 0.305], ["Ge", 0.125, 0.625, 0.305], ["Ge", 0.375, 0.875, 0.305], ["Ge", 0.625, 0.125, 0.305], ["Ge", 0.875, 0.375, 0.305], ["Ge", 0.625, 0.625, 0.305], ["Ge", 0.875, 0.875, 0.305], ["Ge", 0.0, 0.0, 0.2615], ["Ge", 0.25, 0.25, 0.2615], ["Ge", 0.0, 0.5, 0.2615], ["Ge", 0.25, 0.75, 0.2615], ["Ge", 0.5, 0.0, 0.2615], ["Ge", 0.75, 0.25, 0.2615], ["Ge", 0.5, 0.5, 0.2615], ["Ge", 0.75, 0.75, 0.2615], ["Ge", 0.125, 0.375, 0.2179], ["Ge", 0.375, 0.125, 0.2179], ["Ge", 0.125, 0.875, 0.2179], ["Ge", 0.375, 0.625, 0.2179], ["Ge", 0.625, 0.375, 0.2179], ["Ge", 0.875, 0.125, 0.2179], ["Ge", 0.625, 0.875, 0.2179], ["Ge", 0.875, 0.625, 0.2179], ["Ge", 0.0, 0.25, 0.1743], ["Ge", 0.25, 0.0, 0.1743], ["Ge", 0.0, 0.75, 0.1743], ["Ge", 0.25, 0.5, 0.1743], ["Ge", 0.5, 0.25, 0.1743], ["Ge", 0.75, 0.0, 0.1743], ["Ge", 0.5, 0.75, 0.1743], ["Ge", 0.75, 0.5, 0.1743], ["Ge", 0.125, 0.125, 0.1307], ["Ge", 0.375, 0.375, 0.1307], ["Ge", 0.125, 0.625, 0.1307], ["Ge", 0.375, 0.875, 0.1307], ["Ge", 0.625, 0.125, 0.1307], ["Ge", 0.875, 0.375, 0.1307], ["Ge", 0.625, 0.625, 0.1307], ["Ge", 0.875, 0.875, 0.1307], ["Ge", 0.0083, 0.9965, 0.0823], ["Ge", 0.2488, 0.2513, 0.0851], ["Ge", 0.9971, 0.5071, 0.0862], ["Ge", 0.2471, 0.7579, 0.0861], ["Ge", 0.4989, 0.998, 0.087], ["Ge", 0.754, 0.2468, 0.0906], ["Ge", 0.4937, 0.502, 0.0901], ["Ge", 0.7537, 0.7535, 0.0865], ["Ge", 0.1229, 0.3843, 0.0419], ["Ge", 0.3904, 0.1349, 0.0426], ["Ge", 0.1396, 0.8725, 0.0322], ["Ge", 0.3696, 0.6247, 0.0468], ["Ge", 0.6282, 0.3786, 0.0533], ["Ge", 0.8799, 0.1372, 0.0436], ["Ge", 0.6224, 0.8703, 0.0431], ["Ge", 0.8804, 0.6397, 0.0394], ["Ge", 0.9455, 0.3158, 0.004], ["Ge", 0.2721, 0.0291, 0.9929], ["Ge", 0.0342, 0.7165, 0.9873], ["Ge", 0.2374, 0.524, 0.9984], ["Ge", 0.5354, 0.2549, 0.0029], ["Ge", 0.7315, 0.0249, 0.0072], ["Ge", 0.5184, 0.7106, 0.0018], ["Ge", 0.7362, 0.5042, 0.0084], ["O", 0.8099, 0.9106, 0.6161], ["O", 0.7863, 0.9531, 0.9653], ["N", 0.4042, 0.3254, 0.4648], ["O", 0.1778, 0.5538, 0.7883], ["Al", 0.2426, 0.5143, 0.6377], ["O", 0.7902, 0.6608, 0.477], ["O", 0.7576, 0.3952, 0.6105], ["O", 0.7724, 0.2475, 0.9097], ["Al", 0.8049, 0.7616, 0.6427], ["Al", 0.5414, 0.2086, 0.6718], ["Al", 0.7591, 0.2239, 0.5155], ["O", 0.6844, 0.7971, 0.6786], ["Al", 0.445, 0.7281, 0.9061], ["O", 0.5463, 0.6904, 0.7466], ["Al", 0.0317, 0.2924, 0.5546], ["O", 0.3374, 0.6929, 0.5655], ["N", 0.8756, 0.9429, 0.8], ["Al", 0.4063, 0.2933, 0.7562], ["O", 0.2702, 0.2247, 0.6295], ["Al", 0.0463, 0.7276, 0.7015], ["Al", 0.1565, 0.7644, 0.8679], ["O", 0.2465, 0.2643, 0.7435], ["Al", 0.8652, 0.2789, 0.6361], ["Al", 0.5071, 0.5825, 0.7861], ["N", 0.6431, 0.5524, 0.8232], ["Al", 0.8394, 0.6706, 0.5298], ["Al", 0.723, 0.9349, 0.7758], ["N", 0.6317, 0.0608, 0.6685], ["O", 0.5831, 0.056, 0.9065], ["Al", 0.1173, 0.536, 0.5112], ["N", 0.9813, 0.575, 0.5384], ["Al", 0.1238, 0.1664, 0.6275], ["Al", 0.7383, 0.1511, 0.7035], ["O", 0.3369, 0.03, 0.9432], ["Al", 0.1827, 0.5716, 0.9099], ["Al", 0.738, 0.5519, 0.6019], ["Al", 0.0255, 0.5539, 0.7647], ["Al", 0.903, 0.9249, 0.9334], ["O", 0.7211, 0.3571, 0.7768], ["Al", 0.8644, 0.216, 0.8671], ["O", 0.7831, 0.1823, 0.8242], ["O", 0.3382, 0.485, 0.9589], ["Al", 0.9952, 0.0974, 0.7072], ["O", 0.4999, 0.5679, 0.9026], ["Al", 0.6619, 0.9372, 0.8803], ["Al", 0.896, 0.4606, 0.5065], ["O", 0.4403, 0.8571, 0.6918], ["O", 0.4955, 0.438, 0.7527], ["Al", 0.3776, 0.2967, 0.5983], ["N", 0.8713, 0.1367, 0.6717], ["O", 0.0983, 0.5508, 0.6225], ["O", 0.1366, 0.1596, 0.5556], ["O", 0.1943, 0.689, 0.4976], ["O", 0.7656, 0.6017, 0.6542], ["O", 0.6414, 0.1412, 0.9826], ["N", 0.8296, 0.4051, 0.9792], ["O", 0.8464, 0.5188, 0.8989], ["Al", 0.9022, 0.0997, 0.7969], ["O", 0.1181, 0.1702, 0.6826], ["Al", 0.2373, 0.2531, 0.5242], ["Al", 0.2561, 0.2585, 0.6879], ["Al", 0.4972, 0.2338, 0.5054], ["O", 0.9684, 0.7925, 0.9471], ["Al", 0.4905, 0.4748, 0.9476], ["Al", 0.8964, 0.9661, 0.5048], ["N", 0.3569, 0.6247, 0.6497], ["O", 0.5392, 0.518, 0.4898], ["O", 0.8248, 0.7265, 0.8483], ["Al", 0.1109, 0.3146, 0.869], ["O", 0.9901, 0.9497, 0.7198], ["O", 0.3197, 0.7344, 0.7415], ["Al", 0.69, 0.7004, 0.7247], ["O", 0.8938, 0.3117, 0.5276], ["O", 0.632, 0.9636, 0.8247], ["Al", 0.0869, 0.1677, 0.9449], ["Al", 0.2577, 0.4488, 0.8214], ["O", 0.8575, 0.395, 0.449], ["O", 0.2048, 0.4412, 0.8786], ["O", 0.5345, 0.3333, 0.8667], ["Al", 0.2114, 0.9994, 0.4861], ["O", 0.5904, 0.924, 0.7446], ["N", 0.1457, 0.3816, 0.5279], ["O", 0.0656, 0.6354, 0.875], ["O", 0.5771, 0.5515, 0.5817], ["O", 0.278, 0.6929, 0.8979], ["O", 0.5076, 0.7284, 0.8226], ["O", 0.488, 0.0847, 0.4879], ["O", 0.7538, 0.0969, 0.7553], ["Al", 0.4182, 0.5966, 0.5979], ["Al", 0.4981, 0.035, 0.8056], ["N", 0.0584, 0.8889, 0.8669], ["Al", 0.4526, 0.2425, 0.8354], ["Al", 0.9158, 0.5962, 0.8604], ["Al", 0.0686, 0.0431, 0.8782], ["O", 0.7616, 0.1772, 0.6022], ["Al", 0.1081, 0.2792, 0.7677], ["O", 0.001, 0.0469, 0.9291], ["Al", 0.4573, 0.8248, 0.7469], ["Al", 0.8717, 0.3848, 0.9234], ["O", 0.9581, 0.787, 0.6599], ["N", 0.7382, 0.5445, 0.734], ["O", 0.2366, 0.1561, 0.4795], ["Al", 0.9053, 0.8523, 0.5759], ["Al", 0.2155, 0.77, 0.5487], ["N", 0.5212, 0.185, 0.7861], ["Al", 0.7665, 0.5013, 0.7901], ["O", 0.6766, 0.251, 0.4693], ["O", 0.3787, 0.2434, 0.5464], ["Al", 0.905, 0.867, 0.848], ["O", 0.4166, 0.0961, 0.8521], ["O", 0.0017, 0.1627, 0.7598], ["O", 0.0051, 0.2599, 0.6078], ["O", 0.214, 0.9306, 0.5354], ["O", 0.2452, 0.7712, 0.8227], ["Al", 0.202, 0.7073, 0.7761], ["O", 0.615, 0.7887, 0.8896], ["O", 0.7862, 0.7983, 0.7518], ["N", 0.076, 0.7881, 0.5838], ["N", 0.0514, 0.7371, 0.7598], ["O", 0.8065, 0.0858, 0.5032], ["Al", 0.6797, 0.2133, 0.7858], ["N", 0.6583, 0.2876, 0.6979], ["O", 0.85, 0.8282, 0.526], ["O", 0.4069, 0.8743, 0.8803], ["O", 0.4119, 0.2396, 0.6997], ["O", 0.1514, 0.1784, 0.8946], ["O", 0.0231, 0.5175, 0.4686], ["O", 0.1766, 0.7911, 0.676], ["Al", 0.6535, 0.2868, 0.5939], ["Al", 0.1082, 0.0047, 0.5658], ["Al", 0.6582, 0.6999, 0.8473], ["O", 0.1983, 0.4055, 0.6756], ["O", 0.817, 0.9394, 0.8867], ["O", 0.0525, 0.9957, 0.4767], ["O", 0.9134, 0.5364, 0.8067], ["Al", 0.6315, 0.2022, 0.9283], ["Al", 0.6393, 0.41, 0.7316], ["Al", 0.3882, 0.822, 0.8298], ["Al", 0.5238, 0.4837, 0.8564], ["O", 0.4048, 0.9209, 0.7888], ["N", 0.84, 0.6882, 0.5899], ["Al", 0.0079, 0.6331, 0.5903], ["O", 0.1172, 0.0063, 0.6205], ["N", 0.3196, 0.9068, 0.4583], ["O", 0.3446, 0.448, 0.5996], ["O", 0.1631, 0.14, 0.9887], ["O", 0.3999, 0.53, 0.8243], ["O", 0.0005, 0.2931, 0.9524], ["Al", 0.7713, 0.0516, 0.6347], ["O", 0.1326, 0.329, 0.8172], ["N", 0.5361, 0.3189, 0.9518], ["Al", 0.9403, 0.8554, 0.7585], ["O", 0.7624, 0.5191, 0.5341], ["Al", 0.09, 0.8524, 0.6361], ["Al", 0.5862, 0.9186, 0.6886], ["O", 0.0416, 0.3991, 0.7447], ["O", 0.5179, 0.2622, 0.6204], ["O", 0.4545, 0.7641, 0.9578], ["O", 0.3496, 0.3231, 0.8088], ["Al", 0.8451, 0.5222, 0.6914], ["Al", 0.4248, 0.0193, 0.9002], ["Al", 0.0519, 0.4373, 0.6912], ["N", 0.6195, 0.3028, 0.5395], ["N", 0.129, 0.5986, 0.9651], ["Al", 0.3281, 0.7433, 0.684], ["O", 0.9595, 0.3329, 0.8786], ["O", 0.9125, 0.3893, 0.6717], ["N", 0.9914, 0.5796, 0.7065], ["O", 0.8753, 0.8906, 0.45], ["Al", 0.6137, 0.4713, 0.5331], ["O", 0.9776, 0.1242, 0.8456], ["O", 0.9619, 0.9899, 0.5551], ["O", 0.594, 0.567, 0.9823]]}, "definitions": "The barrier for holes is the channel's valence edge less the insulator's, and that for electrons is the insulator's conduction edge less the channel's. By our own rule, the glass's valence edge passes over one filled level for every 20 anions, which in oxides usually puts it 0.2 to 0.7 eV under the highest, and with nitrogen can put it further. Its conduction edge passes over up to as many empty levels that are spread over fewer than ten atoms.", "notes_on_the_results": {"why_null": "Most of this design's stacks have no gap, so charge can cross their interfaces and pin the line-up. The mean barriers are left null, as are those of each stack with no gap."}, "run_times": ["r²SCAN and HSE06 on the channel's crystal in our DFT code (8 atoms): 44 s on 16 vCPUs (Intel Xeon).", "melt, quench and vibrations of the glass with PET-MAD, 6 runs (130 atoms): 1,934 to 3,005 s each on 4 vCPUs (AMD EPYC).", "r²SCAN relaxation of the glass in our DFT code, 6 runs (130 atoms): 76 to 394 s each on 16 vCPUs (AMD EPYC, Intel Xeon).", "levels of the glass in our DFT code, once with HSE06 and twice with dielectric-dependent PBE0, 6 runs (130 atoms): 138 to 437 s each on 16 vCPUs (AMD EPYC, Intel Xeon).", "melt and quench of the insulator on the channel with PET-MAD, 10 runs (261 atoms): 584 to 1,593 s each on 16 vCPUs (AMD EPYC, Intel Xeon).", "r²SCAN relaxation of the stack in our DFT code, 10 runs (261 atoms): 193 to 522 s each on 16 vCPUs (AMD EPYC, Intel Xeon)."]}